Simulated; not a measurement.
{"formula": "La3Os2O10", "space_group": "C2/m", "property": "surface energy and band edges", "of": {"face": "(1 1 1)", "terminations": ["O, with O at 0.25 Å, La at 0.78 Å, OsO at 0.95 Å, O at 1.09 Å and O at 1.29 Å beneath it as cut", "O, with O at 0.27 Å, La at 0.77 Å, OsO at 0.98 Å, O at 1.11 Å and O at 1.35 Å beneath it as cut"]}, "method": {"name": "r²SCAN on a slab, with HSE06 for the band edges that are marked so", "program": "dft"}, "notes": ["The cut breaks 17.8 La–O (2.45 to 3.16 Å), 3.6 Os–O (2.00 Å) and 1.8 Os–Os (2.44 Å) bonds per nm², besides 3.6 La–O (3.24 Å) contacts, for the two new faces together.", "The slab's two sides differ, so its energy and stress are their means, and any pair of numbers is in the order of the terminations.", "The slab is bare and stoichiometric. A learned potential (PET-OMat) chose its cut and starting positions, from which r²SCAN relaxed it, with its middle held.", "The values leave out spin–orbit coupling.", "The remaining notes are on the crystal's structure and ground state.", "The magnetic orders were compared without spin–orbit coupling, which is strong on Os, and can change which is lowest.", "r²SCAN can choose the wrong magnetic order, or give one to a crystal that really has none."], "caution": "Some of these results are doubtful; see the notes after them.", "structure": {"cell": {"a": 7.908, "b": 7.972, "c": 6.967, "beta": 115.77}, "sites": [["La", "2a", 0, 0, 0], ["La", "4h", 0, 0.2576, 0.5], ["Os", "4i", 0.3674, 0, 0.8232], ["O", "4i", 0.0974, 0, 0.7174], ["O", "4i", 0.3255, 0, 0.5258], ["O", "4i", 0.3587, 0, 0.1033], ["O", "8j", 0.1383, 0.263, 0.2113]], "relaxed_in": "r²SCAN", "starting_structure": "a measured one from the Crystallography Open Database", "slab": {"atoms": 150, "thickness_A": 17.6, "surface_cell": {"a": 10.2, "b": 11.23, "gamma": 78.2}}}, "values": {"mean_surface_energy_J_per_m2": null, "ionisation_energy_eV": null, "electron_affinity_eV": null}, "ground_state": {"method": "r²SCAN", "program": "dft", "energy_above_hull_meV_per_atom": 0, "magnetic_order": "antiferromagnetic"}, "notes_on_the_results": {"notes": ["The slab, or the cell that it's set against, may not have kept the crystal's state of spins and orbitals. So its figures are unreliable, and none is given as a value.", "The remaining notes are on the crystal's structure and ground state.", "In its magnetic order, a distortion shifts atoms by up to 0.03 Å, which is averaged out in the structure that is given.", "Without a U, the gap in r²SCAN of a compound with moments on an open d shell can be several times too narrow."], "on_the_method": {"known_error": "None applies, since it gives no value."}}, "run_times": {"this_property": ["The learned potential PET-OMat, first guess at the structure, which DFT may not use (30 atoms): 15 s on 4 vCPUs (AMD EPYC).", "The learned potential PET-OMat, screening and relaxations of candidate slabs, 4 runs: from 2.1 min (at most 96 atoms, 1 face) to 8.5 min (at most 96 atoms, 8 faces) on 16 vCPUs (AMD EPYC), summing to 21 min.", "r²SCAN single point, 28 runs (spin-polarised): from 26 s (30 atoms, 12 k-points, cell with vacuum) to 15 min (90 atoms, 30 k-points, cell with vacuum) on 16 vCPUs (AMD EPYC), summing to 2.4 h.", "r²SCAN single point, 7 runs (spin-polarised): from 4.9 min (60 atoms, 350 k-points) to 25 min (150 atoms, 30 k-points, cell with vacuum) on 32 vCPUs (AMD EPYC), summing to 1.7 h.", "r²SCAN relaxation in a fixed cell, 12 runs (spin-polarised, cell with vacuum): from 73 s (30 atoms, 16 k-points, 7 steps) to 27 min (150 atoms, 6 k-points, 15 steps) on 16 vCPUs (AMD EPYC), summing to 1.8 h.", "r²SCAN relaxation in a fixed cell, 3 runs (spin-polarised, cell with vacuum): from 7.7 min (120 atoms, 21 k-points, 7 steps) to 20 min (150 atoms, 16 k-points, 11 steps) on 32 vCPUs (AMD EPYC), summing to 46 min.", "r²SCAN single point with band energies, 3 runs (spin-polarised, cell with vacuum): from 12 min (120 atoms, 50 k-points, bands at 22 k-points) to 23 min (150 atoms, 30 k-points, bands at 14 k-points) on 32 vCPUs (AMD EPYC), summing to 56 min.", "r²SCAN single point with band energies, 2 runs (30 atoms, bands at 1 k-point, spin-polarised): 15 s (18 k-points) and 33 s (60 k-points) on 16 vCPUs (AMD EPYC).", "HSE06 single point with band energies (30 atoms, 18 k-points, bands at 5 k-points, spin-polarised): 93 s on 16 vCPUs (AMD EPYC).", "HSE06 single point, 5 runs (spin-polarised, cell with vacuum): from 3.7 min (30 atoms, 12 k-points) to 20 min (90 atoms, 4 k-points) on 16 vCPUs (AMD EPYC), summing to 59 min.", "Together these used 198 vCPU-hours.", "These runs were for 6 cuts of its faces together."]}}